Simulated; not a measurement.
{"formula": "MnO(SeO4)", "space_group": "C2/c", "property": "dielectric response", "method": {"name": "r²SCAN+U (U = 1.7 eV on Mn) finite displacements for the vibrations and the Born charges, by forces and Berry phases, and HSE06 perturbation theory for the electronic permittivity, at 0 K, in its magnetic order", "program": "dft", "known_error": "In our tests of this method on magnetic insulators in which HSE06 gave a value, most of them with a U, the electronic permittivity was typically 5% from the measured one (12 crystals, whose mean errors reached 10%), and the static one typically 7% (15, many measured at room temperature, whose mean errors reached 21%)."}, "notes": ["Perturbation theory here doesn't take r²SCAN with spin, so the electronic permittivity is HSE06's, on the same structure.", "The indices and the reflectance, at normal incidence, hold well below the gap and above the vibrations, and the polarisability is by Clausius and Mossotti's relation. A single permittivity is a mean over directions, and the single index and the reflectance follow from the mean electronic permittivity. The principal indices are listed lowest first, and the birefringence is their spread.", "Tensors have x along a and y in the plane of a and b, and a Born tensor is that of the atom at its site's listed position, with a row for each direction of the field. An element's sites are numbered in the structure's order.", "The listed frequencies are harmonic, at Γ and transverse, with each degenerate set given once. Stability away from Γ wasn't calculated.", "The remaining notes are on the crystal's structure and ground state.", "In our tests on oxides, the gap in r²SCAN with a U missed measured ones by 0.5 eV on average, and was about as often too wide as too narrow.", "r²SCAN+U can choose the wrong magnetic order, or give one to a crystal that really has none."], "caution": "Some of these results are doubtful; see the notes after them.", "structure": {"cell": {"a": 6.434, "b": 8.359, "c": 6.822, "beta": 113.72}, "sites": [["Mn", "4a", 0, 0, 0], ["Se", "4e", 0, 0.3172, 0.25], ["O", "4e", 0, 0.9349, 0.25], ["O", "8f", 0.118, 0.2091, 0.1193], ["O", "8f", 0.1895, 0.4323, 0.4322]], "relaxed_in": "r²SCAN+U (U = 1.7 eV on Mn)", "starting_structure": "a calculated one from the Materials Project"}, "values": {"static_permittivity": 16.4, "electronic_permittivity": 5.43, "ionic_permittivity": 10.9, "refractive_index": 2.33, "principal_refractive_indices": [2.073, 2.128, 2.733], "birefringence": 0.659, "reflectance_below_the_gap": 0.16, "electronic_polarisability_Å3_per_formula_unit": 12.0, "static_permittivity_tensor": [[10.7, 0, -3.7], [0, 12.8, 0], [-3.7, 0, 25.6]], "electronic_permittivity_tensor": [[4.48, 0, -0.73], [0, 4.53, 0], [-0.73, 0, 7.29]], "born_charges_e": [{"site": "Mn", "mean": 5.98, "tensor": [[4.82, -0.6, -2.4], [-1.25, 4.45, 0.58], [-0.69, -1.08, 8.68]]}, {"site": "Se", "mean": 4.58, "tensor": [[4.03, 0, 1.93], [0, 5.2, 0], [-0.76, 0, 4.51]]}, {"site": "O1", "mean": -3.4, "tensor": [[-2.05, 0, 2.36], [0, -1.03, 0], [2.08, 0, -7.13]]}, {"site": "O2", "mean": -1.78, "tensor": [[-0.98, 0.41, 0.16], [0.53, -2.72, -1.04], [0.43, -1.24, -1.65]]}, {"site": "O3", "mean": -1.8, "tensor": [[-2.42, -0.94, -1.11], [-0.98, -1.59, -0.65], [-0.74, -0.48, -1.39]]}], "infrared_active_frequencies_cm-1": [156, 161, 213, 250, 255, 256, 282, 292, 334, 340, 357, 420, 449, 504, 517, 545, 548, 767, 771, 809, 824], "permittivity_that_each_adds": [0.14, 0.16, 0.21, 1.22, 0.22, 1.16, 0.21, 0.49, 0.06, 1.37, 0.37, 0.54, 0.15, 0.15, 3.46, 0.01, 0.11, 0.31, 0.41, 0.2, 0.0], "other_optical_frequencies_cm-1": [88, 144, 152, 201, 234, 309, 315, 317, 364, 432, 433, 487, 516, 787, 815, 816, 842, 905], "highest_polar_longitudinal_frequency_cm-1": 907}, "ground_state": {"method": "r²SCAN+U", "program": "dft", "energy_above_hull_meV_per_atom": 108, "magnetic_order": "antiferromagnetic"}, "notes_on_the_results": {"notes": ["Of the 10.9 that the ions add to the mean permittivity, 3.46 comes from the vibration at 517 cm⁻¹ (kinetic energy 89% O and 11% Mn), 1.37 from that at 340 cm⁻¹ (74% O and 24% Mn) and 1.22 from that at 250 cm⁻¹ (65% O, 24% Mn and 11% Se). The lowest vibration that adds 0.1 or more is at 156 cm⁻¹ (61% O and 31% Mn), and adds 0.14. The polar vibrations' mean frequency, weighted by what each adds and taken over inverse squares, is 331 cm⁻¹.", "The lowest optical vibration's kinetic energy is 79% O and 21% Se, and the highest one's 88% O and 12% Se.", "Where the gap without exact exchange is narrow or closed, as it is here, HSE06's electronic permittivity can be far off.", "The structure's symmetry forbids piezoelectricity.", "For comparison, the crystal was relaxed again and calculated wholly in PBEsol, with a U of 3.9 eV on Mn. Its volume there is 0.3% larger. That gives a mean electronic permittivity of 8.48 and a static one of 17.9, with the lowest vibration at 95 cm⁻¹. That relaxation, and any run in PBEsol with phonons or Berry phases, count in this record's times, but not in its values."]}, "run_times": {"this_property": ["r²SCAN+U finite-difference Γ-point phonons with their ground state (14 atoms, 144 k-points, spin-polarised): 14 min on 16 vCPUs (AMD EPYC).", "r²SCAN+U single point with Berry-phase polarisation, 24 runs (14 atoms, 294 k-points, spin-polarised): 77 s to 2.4 min each on 16 vCPUs (AMD EPYC), summing to 46 min.", "HSE06 single point (14 atoms, 48 k-points, spin-polarised): 46 s on 16 vCPUs (AMD EPYC).", "HSE06 DFPT permittivity and Born charges with their ground state (14 atoms, 48 k-points, 6×6×6 k-mesh for the field's response in a reduced basis, 18-point k-mesh for the exact exchange in that response, spin-polarised): 42 min on 32 vCPUs (AMD EPYC).", "PBEsol+U single point (14 atoms, 63 k-points, spin-polarised): 18 s on 4 vCPUs (AMD EPYC).", "PBEsol+U single point, 2 runs (14 atoms, spin-polarised): 17 s (288 k-points) and 17 s (245 k-points) on 16 vCPUs (AMD EPYC).", "PBEsol+U relaxation (14 atoms, 120 k-points, spin-polarised, 6 steps): 25 s on 16 vCPUs (AMD EPYC).", "PBEsol+U single point with band energies, 3 runs (14 atoms, 245 k-points, spin-polarised): from 17 s (bands at 51 k-points) to 30 s (bands at 93 k-points) on 16 vCPUs (AMD EPYC), summing to 74 s.", "PBEsol+U DFPT Γ-point phonons, permittivity and Born charges with their ground state (14 atoms, 245 k-points, 800-point k-mesh for the field's response in a reduced basis, spin-polarised): 28 min on 32 vCPUs (AMD EPYC).", "Together these used 54 vCPU-hours."]}}